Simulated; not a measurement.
{"material": "amorphous In₀.₆Pr₀.₄O₁.₅ on 4H-SiC", "family": "amorphous insulators on GaN and silicon carbide", "design": {"channel": "4H-SiC", "host": "In", "guest": "Pr", "share": 0.4, "nitrogen": 0}, "what": "one cell of amorphous In₀.₆Pr₀.₄O₁.₅", "formula": "In25Pr17O63", "method": "Quenched from the melt with the learned potential PET-MAD, which also gave the vibrations, and relaxed with its cell in r²SCAN (our DFT code). The gap with vibrations is from one snapshot, so its difference from the gap at rest is noisy. A gap is at Γ. It passes over one filled level for every 20 anions, and up to as many empty ones that are spread over fewer than ten atoms. The optical permittivity is from r²SCAN in VASP.", "check_against_measurements": {"summary": "Barriers for holes were compared with 18 photoemission values from three groups, mostly of simple oxides on GaN. A change of insulator within one group's values was 0.63 eV off, against 1.03 eV for predicting no change, but among the metal oxides alone it was hardly better than predicting no change. Barriers for electrons failed the same check (1.6 eV off, no better than no change), and oxynitrides, the interface's own dipole and the other properties are unchecked.", "properties": {"barrier for holes": {"bar": "missed, with an error in a change of 0.63 eV, where 0.5 was allowed and predicting no change gives 1.03", "least_change_taken_as_resolved": "0.65 eV"}}, "failed": {"barrier for electrons": "an error in a change of 1.63 eV, against a bar of 0.50 and 1.60 for predicting no change"}}, "known_limit": "Against 12 measured cases on GaN and SiC, ten of this method's conduction edges were within about 0.8 eV, as often high as low. MgO's was about 3 eV too low, and that of an oxide of Al and Ti 1.5 eV too high. So a change in the barrier for electrons between insulators was no better than predicting none. Where our DFT code holds a lanthanide's 4f shell in the core, it uses pslibrary's PAW files with an added f projector. That projector was set by agreement with VASP, so a repeat in VASP isn't wholly independent.", "caveats": ["The learned potential treated Pr as La. DFT has Pr with its 4f shell in the core, so the edges leave out any 4f levels.", "By our own rule, a cell is partly crystallised if its cations' strongest Bragg peak is over half a perfect crystal's. Glassy ones have 0.15 to 0.4 of it, and some lie between.", "The hybrid's gaps of these glasses can miss those of real films by about 2 eV either way. Silica's is 9.9 eV against a measured 8.9 (Afanas'ev and Stesmans, 2000), and MgO's barriers on GaN are 2.3 eV for holes and 0.1 for electrons, against a measured 1.2 and 2.8 (Supardan and colleagues, 2019)."], "quench_ps": 13.8, "partly_crystallised": false, "density_g_cm3": 6.486, "optical_permittivity_zz": 4.179, "gap_ev": {"r2scan": 2.385, "hse06": 3.311, "dielectric_dependent_pbe0": 3.945, "dielectric_dependent_pbe0_with_vibrations": 3.615}, "cations": {"In": {"anions_around": 5.2, "median_bond_angstrom": 2.137}, "Pr": {"anions_around": 7.0, "median_bond_angstrom": 2.468}}, "largest_force_left_ev_angstrom": 0.045, "structure_from_learned_potential": {"lattice_angstrom": [[11.793, 0.0, 0.0], [0.0, 11.793, 0.0], [0.0, 0.0, 11.793]], "sites_fractional": [["O", 0.2023, 0.4233, 0.5715], ["In", 0.0977, 0.0868, 0.0957], ["In", 0.9455, 0.9992, 0.3906], ["Pr", 0.3779, 0.5493, 0.5738], ["In", 0.3031, 0.3097, 0.6746], ["In", 0.8352, 0.4139, 0.5297], ["O", 0.6737, 0.986, 0.2073], ["O", 0.578, 0.6122, 0.5155], ["O", 0.4176, 0.7607, 0.1105], ["O", 0.6897, 0.4651, 0.2004], ["O", 0.4498, 0.4222, 0.7337], ["O", 0.2953, 0.9089, 0.307], ["Pr", 0.0853, 0.902, 0.8906], ["Pr", 0.3228, 0.0817, 0.8754], ["O", 0.4537, 0.6657, 0.7604], ["Pr", 0.2096, 0.7914, 0.4463], ["In", 0.0083, 0.2385, 0.2857], ["Pr", 0.8434, 0.4851, 0.0615], ["In", 0.4977, 0.7521, 0.4306], ["In", 0.7525, 0.3003, 0.2529], ["O", 0.7283, 0.217, 0.0857], ["O", 0.1375, 0.7631, 0.1618], ["O", 0.0416, 0.8878, 0.5228], ["O", 0.6011, 0.7916, 0.938], ["O", 0.4025, 0.172, 0.7184], ["In", 0.6531, 0.045, 0.3769], ["In", 0.8658, 0.4745, 0.7842], ["O", 0.476, 0.0457, 0.9987], ["O", 0.9722, 0.0094, 0.7563], ["Pr", 0.9751, 0.2091, 0.7823], ["O", 0.5618, 0.2822, 0.9044], ["O", 0.7874, 0.9872, 0.4738], ["Pr", 0.445, 0.9989, 0.5935], ["O", 0.1191, 0.2592, 0.1357], ["O", 0.0702, 0.6524, 0.4427], ["In", 0.5174, 0.2899, 0.401], ["O", 0.1729, 0.2623, 0.3682], ["In", 0.154, 0.3321, 0.9677], ["Pr", 0.5081, 0.2007, 0.1074], ["O", 0.8545, 0.3394, 0.9025], ["O", 0.219, 0.6563, 0.6487], ["O", 0.0005, 0.7415, 0.9456], ["O", 0.6903, 0.3703, 0.4231], ["Pr", 0.0431, 0.518, 0.3135], ["In", 0.2706, 0.3193, 0.2228], ["O", 0.2208, 0.9795, 0.0288], ["O", 0.2176, 0.4095, 0.8114], ["O", 0.9182, 0.8356, 0.3273], ["O", 0.0365, 0.4635, 0.9602], ["In", 0.6774, 0.5461, 0.3613], ["Pr", 0.7858, 0.999, 0.6652], ["O", 0.7756, 0.1928, 0.7338], ["O", 0.9984, 0.1253, 0.5156], ["O", 0.3547, 0.6449, 0.3883], ["Pr", 0.6163, 0.8157, 0.1495], ["In", 0.5761, 0.9614, 0.8782], ["O", 0.1126, 0.1591, 0.9248], ["In", 0.804, 0.0538, 0.113], ["In", 0.9582, 0.7889, 0.165], ["O", 0.7658, 0.5866, 0.882], ["O", 0.5661, 0.1481, 0.5076], ["O", 0.6044, 0.0351, 0.7202], ["In", 0.1135, 0.52, 0.6953], ["O", 0.9649, 0.3557, 0.4242], ["O", 0.4142, 0.5479, 0.004], ["O", 0.7636, 0.7888, 0.6962], ["O", 0.0823, 0.0612, 0.2753], ["O", 0.959, 0.6034, 0.6999], ["O", 0.3502, 0.1583, 0.2302], ["O", 0.8597, 0.1367, 0.2756], ["In", 0.3105, 0.7856, 0.7332], ["Pr", 0.9137, 0.734, 0.5233], ["In", 0.0882, 0.2849, 0.53], ["Pr", 0.6389, 0.6327, 0.7097], ["O", 0.3298, 0.2927, 0.0065], ["O", 0.9681, 0.3737, 0.6593], ["O", 0.9702, 0.6048, 0.1567], ["O", 0.5419, 0.9172, 0.426], ["O", 0.2082, 0.9403, 0.7413], ["O", 0.2554, 0.7493, 0.9065], ["O", 0.1548, 0.1995, 0.6753], ["O", 0.216, 0.4889, 0.1911], ["O", 0.6091, 0.1956, 0.2839], ["In", 0.7254, 0.2136, 0.9076], ["In", 0.4234, 0.4069, 0.9034], ["In", 0.1121, 0.0243, 0.6162], ["Pr", 0.1417, 0.6167, 0.0217], ["O", 0.4295, 0.3528, 0.5341], ["O", 0.3814, 0.8029, 0.5647], ["O", 0.26, 0.028, 0.5111], ["O", 0.8371, 0.5687, 0.4336], ["O", 0.7278, 0.4485, 0.6675], ["O", 0.5804, 0.6749, 0.2858], ["In", 0.2803, 0.8628, 0.1431], ["In", 0.248, 0.0785, 0.3466], ["O", 0.7956, 0.7723, 0.0933], ["O", 0.4391, 0.377, 0.262], ["In", 0.434, 0.7123, 0.9341], ["Pr", 0.8136, 0.7759, 0.8991], ["Pr", 0.4112, 0.5658, 0.2096], ["Pr", 0.5829, 0.2667, 0.6783], ["O", 0.9597, 0.9745, 0.0672], ["O", 0.4193, 0.9163, 0.8019], ["O", 0.7403, 0.0263, 0.9371], ["O", 0.9126, 0.3689, 0.2069]]}, "structure_after_r2scan": {"lattice_angstrom": [[11.883, 0.457, 0.085], [0.457, 11.742, 0.122], [0.085, 0.122, 11.531]], "sites_fractional": [["O", 0.2037, 0.4262, 0.5768], ["In", 0.0833, 0.0803, 0.1053], ["In", 0.962, 0.0029, 0.3891], ["Pr", 0.3884, 0.546, 0.5813], ["In", 0.2756, 0.3171, 0.7082], ["In", 0.8273, 0.426, 0.535], ["O", 0.6672, 0.9829, 0.2089], ["O", 0.5605, 0.6285, 0.5183], ["O", 0.433, 0.7464, 0.0918], ["O", 0.6778, 0.4869, 0.1982], ["O", 0.4158, 0.4146, 0.75], ["O", 0.3282, 0.8811, 0.3022], ["Pr", 0.0833, 0.909, 0.8931], ["Pr", 0.3186, 0.0793, 0.8953], ["O", 0.4496, 0.6648, 0.7413], ["Pr", 0.1901, 0.7687, 0.4186], ["In", 0.0081, 0.2456, 0.2843], ["Pr", 0.8374, 0.5367, 0.0776], ["In", 0.4687, 0.7714, 0.4183], ["In", 0.7503, 0.3164, 0.2437], ["O", 0.7355, 0.2075, 0.0755], ["O", 0.1638, 0.7376, 0.1792], ["O", 0.0608, 0.8967, 0.5189], ["O", 0.601, 0.764, 0.9111], ["O", 0.3896, 0.1751, 0.7337], ["In", 0.6572, 0.0333, 0.3829], ["In", 0.8909, 0.4893, 0.7929], ["O", 0.4737, 0.0091, 0.0145], ["O", 0.9337, 0.9871, 0.7766], ["Pr", 0.9654, 0.1865, 0.7572], ["O", 0.5616, 0.2876, 0.915], ["O", 0.8049, 0.9651, 0.4677], ["Pr", 0.4415, 0.01, 0.6016], ["O", 0.118, 0.2523, 0.1282], ["O", 0.0584, 0.6296, 0.4584], ["In", 0.5236, 0.2864, 0.3954], ["O", 0.1633, 0.3002, 0.3502], ["In", 0.0731, 0.3259, 0.9663], ["Pr", 0.5302, 0.1676, 0.111], ["O", 0.8932, 0.3254, 0.897], ["O", 0.2194, 0.6694, 0.6289], ["O", 0.0071, 0.7502, 0.967], ["O", 0.6959, 0.3825, 0.419], ["Pr", 0.0714, 0.5008, 0.3108], ["In", 0.2853, 0.3044, 0.2023], ["O", 0.2143, 0.9733, 0.0373], ["O", 0.2157, 0.3775, 0.8737], ["O", 0.9627, 0.8329, 0.3249], ["O", 0.0101, 0.4958, 0.9428], ["In", 0.6629, 0.563, 0.3703], ["Pr", 0.7701, 0.0101, 0.6613], ["O", 0.7636, 0.202, 0.7393], ["O", 0.9963, 0.1349, 0.5267], ["O", 0.3496, 0.6331, 0.3859], ["Pr", 0.6167, 0.8177, 0.1238], ["In", 0.5708, 0.9421, 0.8746], ["O", 0.0825, 0.1423, 0.9235], ["In", 0.8023, 0.04, 0.112], ["In", 0.9728, 0.7807, 0.1556], ["O", 0.7743, 0.5943, 0.8855], ["O", 0.579, 0.1429, 0.5162], ["O", 0.5945, 0.0474, 0.7345], ["In", 0.0899, 0.5605, 0.6286], ["O", 0.959, 0.3669, 0.4217], ["O", 0.385, 0.5427, 0.0008], ["O", 0.7566, 0.8087, 0.6874], ["O", 0.1104, 0.0598, 0.287], ["O", 0.946, 0.6397, 0.6979], ["O", 0.3871, 0.1557, 0.2623], ["O", 0.8847, 0.1268, 0.2632], ["In", 0.3022, 0.795, 0.7189], ["Pr", 0.8929, 0.7563, 0.5145], ["In", 0.0941, 0.2937, 0.5246], ["Pr", 0.647, 0.6489, 0.7074], ["O", 0.3549, 0.2453, 0.0324], ["O", 0.9732, 0.3932, 0.6548], ["O", 0.9941, 0.5995, 0.1624], ["O", 0.5507, 0.9163, 0.4509], ["O", 0.2042, 0.9585, 0.7449], ["O", 0.252, 0.7507, 0.8989], ["O", 0.147, 0.2056, 0.6781], ["O", 0.2287, 0.4794, 0.1788], ["O", 0.6361, 0.1954, 0.2871], ["In", 0.7336, 0.2671, 0.9062], ["In", 0.3949, 0.3845, 0.9265], ["In", 0.1373, 0.0305, 0.5954], ["Pr", 0.1565, 0.6005, 0.0126], ["O", 0.4545, 0.3611, 0.5357], ["O", 0.3454, 0.838, 0.5442], ["O", 0.2756, 0.0876, 0.507], ["O", 0.807, 0.597, 0.4599], ["O", 0.7347, 0.4618, 0.688], ["O", 0.5672, 0.6941, 0.2805], ["In", 0.2889, 0.8416, 0.1329], ["In", 0.281, 0.0512, 0.3372], ["O", 0.8002, 0.7387, 0.1003], ["O", 0.452, 0.3667, 0.2424], ["In", 0.4321, 0.6961, 0.9185], ["Pr", 0.8254, 0.7842, 0.8883], ["Pr", 0.4216, 0.5595, 0.2063], ["Pr", 0.561, 0.2639, 0.6896], ["O", 0.9628, 0.9626, 0.0769], ["O", 0.4161, 0.9151, 0.7925], ["O", 0.7267, 0.952, 0.9686], ["O", 0.9066, 0.3718, 0.1917]]}, "run_times": ["r²SCAN and HSE06 on the channel's crystal in our DFT code (8 atoms): 8 s on 16 vCPUs (Intel Xeon).", "melt, quench and vibrations of the glass with PET-MAD, 6 runs (105 atoms): 1,706 to 2,085 s each on 4 vCPUs (AMD EPYC).", "r²SCAN relaxation of the glass in our DFT code, 6 runs (105 atoms): 216 to 1,090 s each on 16 vCPUs (AMD EPYC, Intel Xeon).", "levels of the glass in our DFT code, once with HSE06 and twice with dielectric-dependent PBE0, 6 runs (105 atoms): 277 to 607 s each on 16 vCPUs (AMD EPYC, Intel Xeon).", "melt and quench of the insulator on the channel with PET-MAD, 10 runs (280 atoms): 683 to 3,486 s each on 16 vCPUs (AMD EPYC, Intel Xeon).", "r²SCAN relaxation of the stack in our DFT code, 10 runs (376 atoms): 367 to 874 s each on 16 vCPUs (AMD EPYC, Intel Xeon)."]}